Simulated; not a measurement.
{"formula": "Sr2CaWO6", "space_group": "P2_1/c", "property": "point defect", "of": {"defect": "interstitial H"}, "method": {"name": "r²SCAN supercell at one k-point, searched from several starting structures in PBEsol, corrected for its size, and set against HSE06's band edges", "program": "VASP 6.6.1, with our DFT code for the band edges and the permittivity, and pydefect 0.10.1 for the correction"}, "notes": ["Charges from +1 to −1 were calculated, in a supercell of 80 atoms whose images lie 11.5 Å apart. There, at one mean-value k-point, away from Γ, VASP relaxed eleven defect structures with PBEsol, and then, with r²SCAN, the best at each charge that the defect held. A relaxation stops, often at its first step in the second functional, once it is predicted to gain under 4 meV more in the first or 8 meV in the second, and that gain is counted. One that runs out of steps may have up to 50 meV left. The size correction (after Kumagai and Oba) uses a static permittivity of 19 to 21 by axis.", "Only its likeliest places were calculated, so a lower one may have been missed. Only the nearest neighbours are listed, so longer bonds may be left out. In such a compound of W, HSE06's gap may be too wide as well as too narrow, and the levels' depths err with it. The edges' error also passes into the formation energies of charged states, and of those with a shallow or localised carrier.", "The remaining notes are on the crystal's structure and ground state.", "In a wide-gap oxide of Ti, V, Nb, Ta, Mo or W, the gap in r²SCAN is typically 0 to 15% below the measured edge of absorption, by our tests."], "structure": {"cell": {"a": 5.759, "b": 5.876, "c": 10.026, "beta": 125.22}, "sites": [["Sr", "4e", 0.2391, 0.0426, 0.7485], ["Ca", "2a", 0, 0, 0], ["W", "2d", 0.5, 0, 0.5], ["O", "4e", 0.1918, 0.1874, 0.4602], ["O", "4e", 0.2691, 0.7325, 0.4524], ["O", "4e", 0.3557, 0.0271, 0.2733]], "relaxed_in": "r²SCAN", "starting_structure": "a measured one from the Crystallography Open Database"}, "values": {"host_band_gap_eV": 4.63, "stable_charges": [1, 0], "further_charges_may_be_stable": true, "transition_levels": [{"charges": "+1/0", "above_valence_band_eV": 3.79, "below_conduction_band_eV": 0.83, "kind": "electron localised at the defect"}], "formation_energy_with_fermi_level_at_valence_band_top_eV": {"+1": -2.04, "0": 1.76, "-1": 6.62}, "formation_energy_with_fermi_level_in_mid_gap_eV": 0.28, "growth_for_these_energies": {"favours_the_defect": "most", "chemical_potentials_from_elements_at_0_K_eV": {"H": -0.71}, "in_equilibrium_with": ["H₂ gas at 1000 K and 1 bar"]}, "unpaired_electrons": {"+1": 0, "0": 1}, "capture_of_a_carrier": {"charge_before": 0, "captures": "hole", "zero_phonon_line_eV": 3.79, "relaxation_energy_eV": 0.99, "mean_phonon_energy_meV": 78, "huang_rhys_factor": 12.7, "classical_barrier_to_nonradiative_capture_eV": 1.97, "emission_peak_if_radiative_eV": 2.8, "emission_width_at_300_K_eV": 0.69}}, "ground_state": {"method": "r²SCAN", "program": "our DFT code", "energy_above_hull_meV_per_atom": 0, "magnetic_order": "none"}, "notes_on_the_results": {"notes": ["Aligned by the mean electrostatic potential, HSE06's valence-band top lies 0.75 eV below r²SCAN's, and its conduction-band bottom 0.39 eV above r²SCAN's, whose gap is 3.49 eV with the supercell's settings. These values leave out spin–orbit coupling, which narrows the ground state's gap by 0.04 eV. Unless it is said below, a deep level stays put while those edges move, so its depth changes by that edge's shift.", "At the level (+1/0) the electron is localised on a single W (one with 6 O neighbours). Its energy is taken from the orbital that it fills, in the distorted cell with that orbital empty, since r²SCAN would spread it out, and moves with the conduction-band bottom from r²SCAN to HSE06. It isn't known whether the defect can turn negative, since no starting structure put a second electron into the first one's distortion.", "At a charge of +1, it has 1 O at 0.98 Å. At a charge of 0 the defect has the localised electron. 72% of its orbital is on one W, with 21% in all on three O nearby. The W's 6 bonds to O, of 1.83 to 2.21 Å, change by between −0.01 and +0.09 Å.", "At a charge of −1 it or the atoms near it can rearrange, but the best such structure that was found misses being stable by 0.23 eV where it comes nearest: it has 1 W at 1.76 Å, 2 O at 2.03 to 2.06 Å and 1 Sr at 2.40 Å, and one O atom has moved 0.8 Å away from it.", "At a charge of 0 the defect can capture a hole from the valence-band top, which frees 3.79 eV. The atoms then move, by 2.6 amu^½ Å in mass-weighted distance, and give 0.99 eV to phonons, so the emission peaks at 2.80 eV. Of that relaxation, 0.36 eV is the correction for the cell's size, mostly for the ions' polarisation beyond it. The motion and its forces are only those within the cell. By the forces that set off that motion, the phonons' mean energy is 78 meV, and so the Huang–Rhys factor is 13. That makes the band 0.66 eV wide at half its height in the cold, and 0.69 eV at 300 K. The two states' parabolas cross 2.0 eV up, which is the classical barrier to capture without light. Any error in HSE06's gap passes into these energies. Stiff modes rule the phonons' mean energy, so the Huang–Rhys factor is a lower bound. The hole is taken from its band's edge, though by this method it first traps itself in this crystal, by 0.88 eV, which would lower the zero-phonon line by as much. In our tests in GaN, this method's emission peaks were 0.15 to 0.9 eV too low.", "By this method an electron also traps itself in the perfect crystal, by 0.39 eV, so no more than the rest of its depth binds it to the defect.", "H₂ is taken as no richer than at 1000 K and 1 bar, and all else is at 0 K. Steam and hydrogen's other gaseous compounds are counted only as solids at 0 K, so in a crystal that hydrogen reduces easily the true formation energy is higher. With the Fermi level less than 2.04 eV above the valence-band top its energy is below zero, so it would form until it had pushed the Fermi level back."], "on_the_method": {"known_error": "This sort of defect wasn't checked systematically, but donors' levels deeper than 0.1 eV were 0.4 eV from measured ones on average, and anion vacancies' 0.6 eV; formation energies were 0.5 eV off for Schottky and Frenkel pairs, nearly all in halides, and a like calculation of neutral oxygen vacancies was 0.8 eV off."}}, "run_times": {"this_property": ["Our DFT code, r²SCAN single point (20 atoms, 36 k-points): 10 s on 4 vCPUs (Intel Xeon).", "Our DFT code, HSE06 single point with band energies (20 atoms, 24 k-points, bands at 5 k-points): 2.0 min on 16 vCPUs (AMD EPYC).", "Our DFT code, r²SCAN single point with band energies (20 atoms, 64 k-points, bands at 4 k-points): 17 s on 4 vCPUs (AMD EPYC).", "Our DFT code, r²SCAN DFPT Γ-point phonons, permittivity and Born charges with their ground state (20 atoms, 36 k-points, further k-points of its own for the field's response): 57 s on 16 vCPUs (AMD EPYC).", "pydefect, finite-size charge corrections, 14 runs: 2 to 3 s each on 4 vCPUs (AMD EPYC), summing to 33 s.", "Its runs, timed or not, include those on the perfect crystal, and any on an element, but not those behind its hull of competing phases."]}}